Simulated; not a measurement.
{"formula": "Y2Rh3Zn", "space_group": "R-3m", "property": "optical response and colour of a metal", "method": {"name": "r²SCAN", "program": "dft", "known_error": "In our tests on 21 metals, its reflectance near 633 nm missed the measured one by 4 percentage points in the median, but by 19 to 28 in copper, TiN and AuAl₂, and in an earlier test by 38 in VN."}, "notes": ["The spectrum is that of independent particles, without local fields or spin–orbit coupling. The free electrons' damping isn't calculated, but taken as 0.1 eV. The transitions between bands are smeared by 0.1 eV, and their lifetimes, which would smooth peaks and dips, are left out.", "A reflectance is a flat surface's at normal incidence, and the colour is that of its mirror reflection in daylight. They and ε are means over polarisations. The film is free-standing and has that mean ε, and the sunlight is AM1.5G. The sphere is far smaller than the wavelength, and a value for a range is a mean over photon energy. The dip is the lowest clear local minimum from 390 to 750 nm, and its place is only rough.", "The lowest plasmon is taken as the first energy at which ε₁ rises through zero with an ε₂ under 2, or under 5 if that zero is sharp. The strongest peak of energy loss can lie far higher. Over 8 eV ε₁ often grazes zero, so the plasmon can be many eV wide, and another zero could have counted. Its energy hasn't been tested against measurement."], "values": {"unscreened_plasma_energy_of_free_electrons_eV": 4.12, "least_unscreened_plasma_energy_over_polarisations_eV": 3.86, "polarisation_of_plasmon_and_onset": "along c", "lowest_plasmon_eV": 10.7, "interband_onset_eV": null, "reflectance_percent": {"450 nm": 61, "550 nm": 58, "633 nm": 55, "650 nm": 55}, "permittivity_at_633_nm": {"ε1": 1.7, "ε2": 23}, "dip_in_reflectance": {"wavelength_nm": 650, "reflectance_percent": 55}, "interband_ε2": {"0.5 eV": 46, "0.75 eV": 47, "1 eV": 41, "1.25 eV": 36, "1.5 eV": 32, "2 eV": 24, "3 eV": 13, "5 eV": 6.3}, "colour_CIELAB": {"L*": 81, "a*": -2, "b*": -2, "C*": 3}, "sunlight_absorbed_by_an_opaque_piece_percent": 39, "daylight_through_a_10_nm_film_percent": 18, "width_of_hyperbolic_range_eV": 0.0, "absorption_of_a_small_sphere_in_water_um2_per_um3": {"400 to 700 nm": 14, "700 to 1350 nm": 4.5}, "mean_interband_ε2_from_800_to_2500_nm": 41}, "structure": {"cell": {"a": 5.532, "c": 11.954}, "sites": [["Y", "6c", 0, 0, 0.3698], ["Rh", "9d", 0.5, 0, 0.5], ["Zn", "3a", 0, 0, 0]], "relaxed_in": "r²SCAN", "starting_structure": "a guess, made by putting other elements into another crystal's structure, and relaxing or resizing it with learned potentials"}, "ground_state": {"method": "r²SCAN", "program": "dft", "energy_above_hull_meV_per_atom": 0, "magnetic_order": "none"}, "notes_on_the_results": {"notes": ["The free electrons' plasma energy is 4.12 eV (3.9 across c and 4.6 along c). The plasmon is given for light polarised along c, where the crystal conducts best. That polarisation's ε₁ first rises through zero at 1.75 eV, but with an ε₂ of 22 that is too damped to count as a plasmon. The lowest zero that is sharp, or has little loss, is the plasmon at 10.70 eV.", "For light polarised along c, the ε₂ of the transitions between bands is already over 1 at 0.3 eV, the lowest energy that is looked at, so no onset is given. A clear window, in which it stays under 1 just above the plasmon, is looked for only where the plasmon lies under 5 eV.", "At 633 nm, by axis, ε is −0.31 + 22i across c and 5.6 + 27i along c.", "The absorption of a small sphere of it in water has no strong, clear peak between 0.5 and 5 eV, but rises to 79 μm² per μm³ by 5 eV. The sphere's plasmon needs ε₁ near −3.5 and a small ε₂.", "From 0.62 eV to 1.39 eV, ε₁ is negative for one polarisation and positive for another, and that is the widest of several such stretches. But to count as hyperbolic it has to be larger in size than ε₂ in both, and no such range is 0.05 eV wide. Within that stretch it comes nearest at 0.75 eV, where ε is 3.6 + 51i across c and −9.5 + 52i along c."]}, "run_times": {"this_property": ["r²SCAN single point with independent-particle optics (6 atoms, 676 k-points, 338-point k-mesh for the optics, 101 bands, k·p interpolation between the k-points): 51 s on 4 vCPUs (AMD EPYC)."]}}